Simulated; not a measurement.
{"formula": "PdBiSb", "space_group": "Pmn2_1", "property": "optical response and colour of a metal", "method": {"name": "r²SCAN+rVV10", "program": "dft", "known_error": "In our tests on 21 metals, its reflectance near 633 nm missed the measured one by 4 percentage points in the median, but by 19 to 28 in copper, TiN and AuAl₂, and in an earlier test by 38 in VN."}, "notes": ["The spectrum is that of independent particles, without local fields or spin–orbit coupling. The free electrons' damping isn't calculated, but taken as 0.1 eV. The transitions between bands are smeared by 0.1 eV, and their lifetimes, which would smooth peaks and dips, are left out.", "A reflectance is a flat surface's at normal incidence, and the colour is that of its mirror reflection in daylight. They and ε are means over polarisations. The film is free-standing and has that mean ε, and the sunlight is AM1.5G. The sphere is far smaller than the wavelength, and a value for a range is a mean over photon energy.", "The lowest plasmon is taken as the first energy at which ε₁ rises through zero with an ε₂ under 2, or under 5 if that zero is sharp. The strongest peak of energy loss can lie far higher. Over 8 eV ε₁ often grazes zero, so the plasmon can be many eV wide, and another zero could have counted. Its energy hasn't been tested against measurement."], "values": {"unscreened_plasma_energy_of_free_electrons_eV": 5.09, "least_unscreened_plasma_energy_over_polarisations_eV": 4.7, "polarisation_of_plasmon_and_onset": "along a", "lowest_plasmon_eV": 15.82, "interband_onset_eV": null, "reflectance_percent": {"450 nm": 66, "550 nm": 66, "633 nm": 65, "650 nm": 65}, "permittivity_at_633_nm": {"ε1": -6.4, "ε2": 32}, "interband_ε2": {"0.5 eV": 43, "0.75 eV": 41, "1 eV": 34, "1.25 eV": 32, "1.5 eV": 34, "2 eV": 31, "3 eV": 13, "5 eV": 4.6}, "plasmonic_quality_−ε1/ε2_at_633_nm": 0.2, "colour_CIELAB": {"L*": 85, "a*": 0, "b*": 0, "C*": 1}, "sunlight_absorbed_by_an_opaque_piece_percent": 35, "daylight_through_a_10_nm_film_percent": 15, "width_of_hyperbolic_range_eV": 0.0, "absorption_of_a_small_sphere_in_water_um2_per_um3": {"400 to 700 nm": 12, "700 to 1350 nm": 4.1}, "mean_interband_ε2_from_800_to_2500_nm": 37}, "structure": {"cell": {"a": 4.098, "b": 5.436, "c": 6.723}, "sites": [["Pd", "2a", 0, 0.2328, 0], ["Bi", "2a", 0, 0.4639, 0.3644], ["Sb", "2a", 0, 0.0363, 0.6398]], "relaxed_in": "r²SCAN+rVV10", "starting_structure": "a calculated one from the Alexandria database"}, "ground_state": {"method": "r²SCAN+rVV10", "program": "dft", "energy_above_hull_meV_per_atom": 17, "magnetic_order": "none"}, "notes_on_the_results": {"notes": ["The free electrons' plasma energy is 5.09 eV (5.3 along a, 5.2 along b and 4.7 along c). The plasmon is given for light polarised along a, where the crystal conducts best. That polarisation's ε₁ first rises through zero at 1.27 eV, but with an ε₂ of 31 that is too damped to count as a plasmon. The lowest zero that is sharp, or has little loss, is the plasmon at 15.82 eV.", "Up to 8 eV, the mean ε₂ of the transitions between bands has a local peak of 5.7 at 6.2 eV. For light polarised along a, the ε₂ of the transitions between bands is already over 1 at 0.3 eV, the lowest energy that is looked at, so no onset is given. A clear window, in which it stays under 1 just above the plasmon, is looked for only where the plasmon lies under 5 eV.", "The absorption of a small sphere of it in water has no strong, clear peak between 0.5 and 5 eV, but rises to 110 μm² per μm³ by 5 eV. The sphere's plasmon needs ε₁ near −3.5 and a small ε₂.", "From 5.60 eV to 6.20 eV, ε₁ is negative for one polarisation and positive for another, and that is the widest of several such stretches. But to count as hyperbolic it has to be larger in size than ε₂ in both, and no such range is 0.05 eV wide. Within that stretch it comes nearest at 5.92 eV, where ε is 1.5 + 4.7i along a, −3.0 + 4.5i along b and −1.2 + 6.0i along c."]}, "run_times": {"this_property": ["r²SCAN+rVV10 single point with independent-particle optics (6 atoms, 400 k-points, 200-point k-mesh for the optics, 102 bands, k·p interpolation between the k-points): 2.1 min on 4 vCPUs (Intel Xeon)."]}}